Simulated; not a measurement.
{"formula": "CaRuZn", "space_group": "Imma", "property": "orbital make-up of the electronic states", "method": {"name": "r²SCAN, with Löwdin's projections of the states", "program": "our DFT code", "known_error": "In our tests on 61 crystals, our DFT code and VASP agreed within 0.05 eV on a centre and 1 point on a share nine times in ten, but another choice of orbitals often changes a share by 10 to 60% of itself, and typically moves a centre by 0.1 eV, or by 0.3 for an early metal's d and 0.7 for a metal's p."}, "notes": ["Our DFT code projects the states on free atoms' orbitals, made orthogonal by Löwdin's method, and our own script averages over energy, so counts and shares are approximate.", "A shell's centre is the mean energy of the middle 80% of its filled states, over all its element's atoms, and its marks are the means around their 10% and 90% points. Its count includes its share of the bonds, so a formally empty shell has one too.", "In our tests against measurement (in arXiv:1505.05245 and arXiv:2007.11150), r²SCAN put the d states of Zn and Cd 1.6 to 3.2 eV too high.", "Energies are from the Fermi level, and states are counted down to −12 eV, or −17 for Zn 3d. A shell may have gaps between its marks, so its centre is a mean and needn't be a level. Weight in a distant band can pull a mark far out, and the centre too.", "Densities of states are of both spins, and are converged to about 5%, except beside narrow peaks and in dips. Those at the Fermi level are averaged over about 0.1 eV, so beside a steep edge they take in its tail.", "The rest of the states lies in shells that aren't named, such as most elements' outer s, or in no orbital, as between the atoms. Most metals' empty p shells aren't projected on, so their neighbours' counts and shares take in part of that weight.", "The empty d shell of Ca is projected on for the shares, and not for the counts.", "The d shell of Ca is wide enough to take in part of the neighbours' states, so its weight at the Fermi level can be too high."], "values": {"filled_shells": {"Ru 4d": {"electrons_per_atom": 7.8, "centre_eV": -2.2, "lower_mark_eV": -3.9, "upper_mark_eV": -0.9}, "Zn 3d": {"electrons_per_atom": 10.0, "centre_eV": -7.44, "lower_mark_eV": -7.7, "upper_mark_eV": -7.2}}, "states_at_the_fermi_level_per_eV_per_atom": 0.53, "mean_states_per_eV_per_atom_in_ranges_from_the_fermi_level": {"−1.5 to 0 eV": 0.67, "−0.3 to 0 eV": 0.52, "0 to 0.3 eV": 0.58, "0 to 1.5 eV": 0.69}, "shares_at_the_fermi_level_percent": {"Ru 4d": 50, "Ca 3d": 21, "Zn 3d": 1, "the rest": 28}, "states_at_the_fermi_level_per_eV_per_atom_of_its_element": {"Ca 3d": 0.34, "Ru 4d": 0.79, "Zn 3d": 0.013}}, "structure": {"cell": {"a": 5.154, "b": 5.453, "c": 7.675}, "sites": [["Ca", "4e", 0, 0.25, 0.617], ["Ru", "4c", 0.25, 0.25, 0.25], ["Zn", "4a", 0, 0, 0]], "relaxed_in": "r²SCAN", "starting_structure": "a calculated one from the Alexandria database"}, "ground_state": {"method": "r²SCAN", "program": "our DFT code", "energy_above_hull_meV_per_atom": 0, "magnetic_order": "none"}, "notes_on_the_results": {"notes": ["Within 1.5 eV of the Fermi level the density of states, per eV and atom and averaged over about 0.1 eV, is highest (1.40) at the lower end of that range. Within 1.5 eV of the Fermi level it is lowest (0.35) at −0.55 eV."]}, "run_times": {"this_property": ["Our DFT code, r²SCAN single point with density of states, 2 runs (6 atoms, 10×10×10 k-mesh, 18×18×18 k-mesh for the density of states): 23 to 26 s each on 16 vCPUs (AMD EPYC).", "Of these, the runs added for the analysis of the shells (methods run: r²SCAN) used 6.9 vCPU-minutes.", "Of these, the runs added for the analysis of the Fermi level (methods run: r²SCAN) used 6.1 vCPU-minutes.", "A calculation may also rest on runs that weren't added for it."]}}